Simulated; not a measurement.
{"material": "amorphous Y₂Zr₂O₇ on GaN", "family": "amorphous insulators on GaN and silicon carbide", "design": {"channel": "GaN", "host": "Y", "guest": "Zr", "share": 0.5, "nitrogen": 0}, "what": "one periodic stack of partly crystallised Y₂Zr₂O₇ and GaN(0001), with two interfaces", "formula": "Ga120Y18Zr18H18N120O72", "method": "Quenched from the melt with the learned potential PET-MAD, and partly relaxed in r²SCAN with the channel's inner planes held. The barriers use this stack's line-up, HSE06 edges for the channel, and dielectric-dependent PBE0 edges for the vibrating glass. The channel is two mirrored halves, whose backs are capped with hydrogen and face each other across a gap.", "check_against_measurements": {"summary": "Barriers for holes were compared with 18 photoemission values from three groups, mostly of simple oxides on GaN. A change of insulator within one group's values was 0.63 eV off, against 1.03 eV for predicting no change, but among the metal oxides alone it was hardly better than predicting no change. Barriers for electrons failed the same check (1.6 eV off, no better than no change), and oxynitrides, the interface's own dipole and the other properties are unchecked.", "properties": {"barrier for holes": {"bar": "missed, with an error in a change of 0.63 eV, where 0.5 was allowed and predicting no change gives 1.03", "least_change_taken_as_resolved": "0.65 eV"}}, "failed": {"barrier for electrons": "an error in a change of 1.63 eV, against a bar of 0.50 and 1.60 for predicting no change"}}, "known_limit": "Against 12 measured cases on GaN and SiC, ten of this method's conduction edges were within about 0.8 eV, as often high as low. MgO's was about 3 eV too low, and that of an oxide of Al and Ti 1.5 eV too high. So a change in the barrier for electrons between insulators was no better than predicting none.", "caveats": ["By our own rule, a cell is partly crystallised if its cations' strongest Bragg peak is over half a perfect crystal's. Glassy ones have 0.15 to 0.4 of it, and some lie between.", "The hybrid's gaps of these glasses can miss those of real films by about 2 eV either way. Silica's is 9.9 eV against a measured 8.9 (Afanas'ev and Stesmans, 2000), and MgO's barriers on GaN are 2.3 eV for holes and 0.1 for electrons, against a measured 1.2 and 2.8 (Supardan and colleagues, 2019)."], "against_photoemission": "This very pair wasn't compared. In the check's ZrO₂ on GaN, the insulator's conduction edge over the channel's valence edge is 0.32 eV below one group's measured value, and the barrier for holes is 0.75 eV above one group's measured value. This design may miss by another amount.", "quench_ps": 13.8, "partly_crystallised": true, "strongest_bragg_peak_of_the_cations": 0.698, "barriers_ev": {"electrons": 1.287, "holes": 1.284}, "r2scan_gap_at_one_k_point_ev": 2.247, "largest_force_left_ev_angstrom": 0.041, "structure_from_learned_potential": {"lattice_angstrom": [[9.567, 5.524, 0.0], [-9.567, 5.524, 0.0], [0.0, 0.0, 44.926]], "sites_fractional": [["Ga", 0.0031, 0.5038, 0.625], ["Ga", 0.1792, 0.8399, 0.6243], ["Ga", 0.9988, 0.997, 0.6249], ["Ga", 0.1626, 0.3285, 0.6253], ["Ga", 0.3372, 0.6729, 0.6241], ["Ga", 0.3351, 0.1672, 0.6249], ["Ga", 0.5045, 0.4982, 0.6257], ["Ga", 0.6656, 0.8283, 0.6237], ["Ga", 0.5057, 0.0079, 0.6217], ["Ga", 0.6676, 0.3329, 0.6261], ["Ga", 0.8318, 0.6653, 0.6266], ["Ga", 0.8334, 0.1677, 0.6241], ["N", 0.1703, 0.6688, 0.6099], ["N", 0.337, 0.0057, 0.6088], ["N", 0.1663, 0.165, 0.6107], ["N", 0.3342, 0.4998, 0.6128], ["N", 0.5037, 0.8364, 0.6096], ["N", 0.5007, 0.3328, 0.6105], ["N", 0.6673, 0.6636, 0.6101], ["N", 0.8327, 0.9983, 0.6105], ["N", 0.6725, 0.1727, 0.6092], ["N", 0.8337, 0.5005, 0.6113], ["N", 0.0033, 0.8314, 0.6118], ["N", 0.0014, 0.3353, 0.6106], ["Ga", 0.1667, 0.6667, 0.5667], ["Ga", 0.3333, 0.0008, 0.5661], ["Ga", 0.1668, 0.1663, 0.5671], ["Ga", 0.3336, 0.4998, 0.5677], ["Ga", 0.5006, 0.8335, 0.5663], ["Ga", 0.5002, 0.3331, 0.5672], ["Ga", 0.667, 0.6658, 0.5668], ["Ga", 0.8334, 0.9999, 0.5669], ["Ga", 0.6681, 0.1684, 0.5664], ["Ga", 0.8329, 0.4999, 0.5676], ["Ga", 0.0002, 0.8326, 0.5676], ["Ga", 0.0003, 0.3338, 0.567], ["N", 0.0, 0.5, 0.5525], ["N", 0.1667, 0.8333, 0.5525], ["N", 0.0, 0.0, 0.5525], ["N", 0.1667, 0.3333, 0.5525], ["N", 0.3333, 0.6667, 0.5525], ["N", 0.3333, 0.1667, 0.5525], ["N", 0.5, 0.5, 0.5525], ["N", 0.6667, 0.8333, 0.5525], ["N", 0.5, 0.0, 0.5525], ["N", 0.6667, 0.3333, 0.5525], ["N", 0.8333, 0.6667, 0.5525], ["N", 0.8333, 0.1667, 0.5525], ["Ga", 0.0, 0.5, 0.5089], ["Ga", 0.1667, 0.8333, 0.5089], ["Ga", 0.0, 0.0, 0.5089], ["Ga", 0.1667, 0.3333, 0.5089], ["Ga", 0.3333, 0.6667, 0.5089], ["Ga", 0.3333, 0.1667, 0.5089], ["Ga", 0.5, 0.5, 0.5089], ["Ga", 0.6667, 0.8333, 0.5089], ["Ga", 0.5, 0.0, 0.5089], ["Ga", 0.6667, 0.3333, 0.5089], ["Ga", 0.8333, 0.6667, 0.5089], ["Ga", 0.8333, 0.1667, 0.5089], ["N", 0.1667, 0.6667, 0.4947], ["N", 0.3333, 1.0, 0.4947], ["N", 0.1667, 0.1667, 0.4947], ["N", 0.3333, 0.5, 0.4947], ["N", 0.5, 0.8333, 0.4947], ["N", 0.5, 0.3333, 0.4947], ["N", 0.6667, 0.6667, 0.4947], ["N", 0.8333, 1.0, 0.4947], ["N", 0.6667, 0.1667, 0.4947], ["N", 0.8333, 0.5, 0.4947], ["N", 0.0, 0.8333, 0.4947], ["N", 1.0, 0.3333, 0.4947], ["Ga", 0.1667, 0.6667, 0.4511], ["Ga", 0.3333, 1.0, 0.4511], ["Ga", 0.1667, 0.1667, 0.4511], ["Ga", 0.3333, 0.5, 0.4511], ["Ga", 0.5, 0.8333, 0.4511], ["Ga", 0.5, 0.3333, 0.4511], ["Ga", 0.6667, 0.6667, 0.4511], ["Ga", 0.8333, 1.0, 0.4511], ["Ga", 0.6667, 0.1667, 0.4511], ["Ga", 0.8333, 0.5, 0.4511], ["Ga", 0.0, 0.8333, 0.4511], ["Ga", 1.0, 0.3333, 0.4511], ["N", 0.0, 0.5, 0.4368], ["N", 0.1667, 0.8333, 0.4368], ["N", 0.0, 0.0, 0.4368], ["N", 0.1667, 0.3333, 0.4368], ["N", 0.3333, 0.6667, 0.4368], ["N", 0.3333, 0.1667, 0.4368], ["N", 0.5, 0.5, 0.4368], ["N", 0.6667, 0.8333, 0.4368], ["N", 0.5, 0.0, 0.4368], ["N", 0.6667, 0.3333, 0.4368], ["N", 0.8333, 0.6667, 0.4368], ["N", 0.8333, 0.1667, 0.4368], ["Ga", 0.0, 0.5, 0.3933], ["Ga", 0.1667, 0.8333, 0.3933], ["Ga", 0.0, 0.0, 0.3933], ["Ga", 0.1667, 0.3333, 0.3933], ["Ga", 0.3333, 0.6667, 0.3933], ["Ga", 0.3333, 0.1667, 0.3933], ["Ga", 0.5, 0.5, 0.3933], ["Ga", 0.6667, 0.8333, 0.3933], ["Ga", 0.5, 0.0, 0.3933], ["Ga", 0.6667, 0.3333, 0.3933], ["Ga", 0.8333, 0.6667, 0.3933], ["Ga", 0.8333, 0.1667, 0.3933], ["N", 0.1667, 0.6667, 0.379], ["N", 0.3333, 1.0, 0.379], ["N", 0.1667, 0.1667, 0.379], ["N", 0.3333, 0.5, 0.379], ["N", 0.5, 0.8333, 0.379], ["N", 0.5, 0.3333, 0.379], ["N", 0.6667, 0.6667, 0.379], ["N", 0.8333, 1.0, 0.379], ["N", 0.6667, 0.1667, 0.379], ["N", 0.8333, 0.5, 0.379], ["N", 0.0, 0.8333, 0.379], ["N", 1.0, 0.3333, 0.379], ["H", 0.3333, 1.0, 0.3563], ["H", 0.1667, 0.1667, 0.3563], ["H", 0.3333, 0.5, 0.3563], ["H", 0.5, 0.8333, 0.3563], ["H", 0.6667, 0.6667, 0.3563], ["H", 0.6667, 0.1667, 0.3563], ["H", 0.8333, 0.5, 0.3563], ["H", 0.0, 0.8333, 0.3563], ["H", 1.0, 0.3333, 0.3563], ["Ga", 0.002, 0.5019, 0.9997], ["Ga", 0.1698, 0.8362, 0.9988], ["Ga", 0.0009, 0.0006, 0.0013], ["Ga", 0.1631, 0.3317, 0.9991], ["Ga", 0.3358, 0.6703, 0.999], ["Ga", 0.3317, 0.168, 0.0012], ["Ga", 0.5025, 0.4977, 0.9996], ["Ga", 0.667, 0.8307, 0.0005], ["Ga", 0.5035, 0.0071, 0.0005], ["Ga", 0.675, 0.3367, 0.0017], ["Ga", 0.8363, 0.6685, 0.0006], ["Ga", 0.8326, 0.1646, 0.0028], ["N", 0.1699, 0.67, 0.0134], ["N", 0.3334, 0.0012, 0.0144], ["N", 0.1657, 0.1674, 0.0148], ["N", 0.3353, 0.5019, 0.0129], ["N", 0.5024, 0.837, 0.0133], ["N", 0.5024, 0.3322, 0.0141], ["N", 0.667, 0.6651, 0.0145], ["N", 0.8335, 0.9969, 0.015], ["N", 0.6679, 0.1672, 0.0159], ["N", 0.8377, 0.5042, 0.0152], ["N", 0.0041, 0.8357, 0.0141], ["N", 0.999, 0.3342, 0.0147], ["Ga", 0.1672, 0.6672, 0.0573], ["Ga", 0.3332, 0.9997, 0.0577], ["Ga", 0.1664, 0.1669, 0.058], ["Ga", 0.3335, 0.5003, 0.0569], ["Ga", 0.5003, 0.8336, 0.0574], ["Ga", 0.5003, 0.3334, 0.0577], ["Ga", 0.6666, 0.6661, 0.0578], ["Ga", 0.8333, 0.9992, 0.0583], ["Ga", 0.6665, 0.1667, 0.0586], ["Ga", 0.8344, 0.5008, 0.0581], ["Ga", 0.001, 0.8335, 0.0577], ["Ga", 0.0005, 0.3341, 0.0578], ["N", 0.0, 0.5, 0.0721], ["N", 0.1667, 0.8333, 0.0721], ["N", 0.0, 0.0, 0.0721], ["N", 0.1667, 0.3333, 0.0721], ["N", 0.3333, 0.6667, 0.0721], ["N", 0.3333, 0.1667, 0.0721], ["N", 0.5, 0.5, 0.0721], ["N", 0.6667, 0.8333, 0.0721], ["N", 0.5, 0.0, 0.0721], ["N", 0.6667, 0.3333, 0.0721], ["N", 0.8333, 0.6667, 0.0721], ["N", 0.8333, 0.1667, 0.0721], ["Ga", 0.0, 0.5, 0.1156], ["Ga", 0.1667, 0.8333, 0.1156], ["Ga", 0.0, 0.0, 0.1156], ["Ga", 0.1667, 0.3333, 0.1156], ["Ga", 0.3333, 0.6667, 0.1156], ["Ga", 0.3333, 0.1667, 0.1156], ["Ga", 0.5, 0.5, 0.1156], ["Ga", 0.6667, 0.8333, 0.1156], ["Ga", 0.5, 0.0, 0.1156], ["Ga", 0.6667, 0.3333, 0.1156], ["Ga", 0.8333, 0.6667, 0.1156], ["Ga", 0.8333, 0.1667, 0.1156], ["N", 0.1667, 0.6667, 0.1299], ["N", 0.3333, 1.0, 0.1299], ["N", 0.1667, 0.1667, 0.1299], ["N", 0.3333, 0.5, 0.1299], ["N", 0.5, 0.8333, 0.1299], ["N", 0.5, 0.3333, 0.1299], ["N", 0.6667, 0.6667, 0.1299], ["N", 0.8333, 1.0, 0.1299], ["N", 0.6667, 0.1667, 0.1299], ["N", 0.8333, 0.5, 0.1299], ["N", 0.0, 0.8333, 0.1299], ["N", 1.0, 0.3333, 0.1299], ["Ga", 0.1667, 0.6667, 0.1734], ["Ga", 0.3333, 1.0, 0.1734], ["Ga", 0.1667, 0.1667, 0.1734], ["Ga", 0.3333, 0.5, 0.1734], ["Ga", 0.5, 0.8333, 0.1734], ["Ga", 0.5, 0.3333, 0.1734], ["Ga", 0.6667, 0.6667, 0.1734], ["Ga", 0.8333, 1.0, 0.1734], ["Ga", 0.6667, 0.1667, 0.1734], ["Ga", 0.8333, 0.5, 0.1734], ["Ga", 0.0, 0.8333, 0.1734], ["Ga", 1.0, 0.3333, 0.1734], ["N", 0.0, 0.5, 0.1877], ["N", 0.1667, 0.8333, 0.1877], ["N", 0.0, 0.0, 0.1877], ["N", 0.1667, 0.3333, 0.1877], ["N", 0.3333, 0.6667, 0.1877], ["N", 0.3333, 0.1667, 0.1877], ["N", 0.5, 0.5, 0.1877], ["N", 0.6667, 0.8333, 0.1877], ["N", 0.5, 0.0, 0.1877], ["N", 0.6667, 0.3333, 0.1877], ["N", 0.8333, 0.6667, 0.1877], ["N", 0.8333, 0.1667, 0.1877], ["Ga", 0.0, 0.5, 0.2312], ["Ga", 0.1667, 0.8333, 0.2312], ["Ga", 0.0, 0.0, 0.2312], ["Ga", 0.1667, 0.3333, 0.2312], ["Ga", 0.3333, 0.6667, 0.2312], ["Ga", 0.3333, 0.1667, 0.2312], ["Ga", 0.5, 0.5, 0.2312], ["Ga", 0.6667, 0.8333, 0.2312], ["Ga", 0.5, 0.0, 0.2312], ["Ga", 0.6667, 0.3333, 0.2312], ["Ga", 0.8333, 0.6667, 0.2312], ["Ga", 0.8333, 0.1667, 0.2312], ["N", 0.1667, 0.6667, 0.2455], ["N", 0.3333, 1.0, 0.2455], ["N", 0.1667, 0.1667, 0.2455], ["N", 0.3333, 0.5, 0.2455], ["N", 0.5, 0.8333, 0.2455], ["N", 0.5, 0.3333, 0.2455], ["N", 0.6667, 0.6667, 0.2455], ["N", 0.8333, 1.0, 0.2455], ["N", 0.6667, 0.1667, 0.2455], ["N", 0.8333, 0.5, 0.2455], ["N", 0.0, 0.8333, 0.2455], ["N", 1.0, 0.3333, 0.2455], ["H", 0.3333, 1.0, 0.2682], ["H", 0.1667, 0.1667, 0.2682], ["H", 0.3333, 0.5, 0.2682], ["H", 0.5, 0.8333, 0.2682], ["H", 0.6667, 0.6667, 0.2682], ["H", 0.6667, 0.1667, 0.2682], ["H", 0.8333, 0.5, 0.2682], ["H", 0.0, 0.8333, 0.2682], ["H", 1.0, 0.3333, 0.2682], ["O", 0.9966, 0.0005, 0.9582], ["O", 0.0517, 0.8575, 0.9023], ["Y", 0.4072, 0.7739, 0.8071], ["O", 0.0907, 0.2787, 0.8362], ["O", 0.8019, 0.2834, 0.7308], ["O", 0.1677, 0.4186, 0.8933], ["Zr", 0.0385, 0.2179, 0.8783], ["O", 0.8168, 0.1372, 0.962], ["Zr", 0.8301, 0.9935, 0.9368], ["O", 0.4899, 0.6092, 0.7213], ["O", 0.6029, 0.744, 0.796], ["O", 0.4563, 0.1073, 0.846], ["O", 0.9899, 0.5007, 0.7799], ["Zr", 0.1544, 0.146, 0.692], ["O", 0.6316, 0.4203, 0.8385], ["O", 0.6473, 0.4729, 0.7193], ["O", 0.3629, 0.6983, 0.6658], ["Zr", 0.5035, 0.2907, 0.6959], ["O", 0.6824, 0.825, 0.9589], ["O", 0.1331, 0.1336, 0.8998], ["O", 0.6513, 0.2681, 0.7833], ["O", 0.9634, 0.4872, 0.8969], ["O", 0.6966, 0.3287, 0.9614], ["Zr", 0.6432, 0.5844, 0.8113], ["Y", 0.1206, 0.11, 0.8139], ["O", 0.3091, 0.1143, 0.7906], ["O", 0.9714, 0.142, 0.7129], ["O", 0.3663, 0.6349, 0.8506], ["O", 0.4933, 0.0262, 0.9594], ["O", 0.2169, 0.8484, 0.6648], ["Zr", 0.9126, 0.8363, 0.8682], ["O", 0.5297, 0.9125, 0.9024], ["O", 0.7709, 0.5706, 0.9049], ["Y", 0.3117, 0.4899, 0.9339], ["O", 0.8988, 0.6566, 0.8524], ["O", 0.3182, 0.1663, 0.9595], ["O", 0.3454, 0.6898, 0.9567], ["Zr", 0.4106, 0.8756, 0.6883], ["O", 0.2648, 0.8087, 0.7229], ["Y", 0.2607, 0.9287, 0.8662], ["Zr", 0.6629, 0.6514, 0.699], ["O", 0.8325, 0.1629, 0.6653], ["O", 0.6708, 0.8101, 0.6652], ["O", 0.5105, 0.4928, 0.9582], ["Zr", 0.1546, 0.6227, 0.7496], ["O", 0.2858, 0.595, 0.778], ["Zr", 0.7604, 0.9245, 0.814], ["Zr", 0.505, 0.2465, 0.8103], ["Zr", 0.375, 0.8622, 0.9321], ["O", 0.6012, 0.9247, 0.8389], ["O", 0.4606, 0.1221, 0.7253], ["Zr", 0.6777, 0.6421, 0.9316], ["O", 0.6412, 0.3197, 0.6664], ["O", 0.1713, 0.4728, 0.7243], ["O", 0.1554, 0.331, 0.9592], ["Y", 0.7914, 0.4556, 0.7519], ["O", 0.2245, 0.7354, 0.8992], ["O", 0.9084, 0.0163, 0.8515], ["O", 0.01, 0.503, 0.839], ["O", 0.6113, 0.9562, 0.7114], ["Y", 0.6316, 0.0995, 0.8687], ["O", 0.4451, 0.9537, 0.7762], ["O", 0.0131, 0.5202, 0.6658], ["O", 0.9347, 0.9294, 0.7953], ["O", 0.9922, 0.0007, 0.6662], ["O", 0.2302, 0.7625, 0.8364], ["Y", 0.0197, 0.6834, 0.8112], ["O", 0.1513, 0.3152, 0.6674], ["Y", 0.5606, 0.758, 0.8749], ["O", 0.0959, 0.931, 0.843], ["O", 0.1771, 0.8495, 0.9563], ["Y", 0.9617, 0.3449, 0.6972], ["Y", 0.9604, 0.0141, 0.7506], ["O", 0.7794, 0.8385, 0.9043], ["Zr", 0.1665, 0.0227, 0.9321], ["O", 0.3254, 0.1747, 0.6668], ["Y", 0.9462, 0.314, 0.8065], ["Y", 0.8602, 0.3204, 0.9332], ["Zr", 0.8104, 0.4496, 0.8664], ["Y", 0.5163, 0.2242, 0.9351], ["O", 0.4705, 0.4139, 0.7935], ["O", 0.8036, 0.8446, 0.7191], ["O", 0.1141, 0.2302, 0.7753], ["Zr", 0.2944, 0.9802, 0.7547], ["O", 0.8607, 0.1455, 0.9036], ["O", 0.5067, 0.0262, 0.6617], ["O", 0.7168, 0.7413, 0.8455], ["O", 0.0, 0.5079, 0.959], ["O", 0.8277, 0.6673, 0.6682], ["Y", 0.026, 0.7084, 0.6869], ["Zr", 0.7887, 0.9865, 0.6887], ["O", 0.5046, 0.5966, 0.9069], ["O", 0.8009, 0.6075, 0.7886], ["Y", 0.3289, 0.5052, 0.6882], ["O", 0.3224, 0.3133, 0.7155], ["O", 0.7976, 0.0829, 0.7851], ["Zr", 0.1763, 0.5831, 0.8666], ["O", 0.9794, 0.5765, 0.7245], ["O", 0.1562, 0.7934, 0.7741], ["O", 0.5113, 0.4968, 0.6677], ["O", 0.345, 0.0303, 0.9112], ["Y", 0.3112, 0.4178, 0.7586], ["O", 0.8418, 0.6761, 0.9599], ["Y", 0.6401, 0.0939, 0.7507], ["O", 0.6785, 0.2771, 0.8996], ["O", 0.1421, 0.0159, 0.7287], ["O", 0.7936, 0.2692, 0.8444], ["Y", 0.9948, 0.6604, 0.928]]}, "structure_after_r2scan": {"lattice_angstrom": [[9.567, 5.524, 0.0], [-9.567, 5.524, 0.0], [0.0, 0.0, 44.926]], "sites_fractional": [["Ga", 0.0012, 0.5021, 0.6246], ["Ga", 0.1764, 0.8389, 0.6241], ["Ga", 0.997, 0.9967, 0.6248], ["Ga", 0.1609, 0.328, 0.6253], ["Ga", 0.3356, 0.6727, 0.6243], ["Ga", 0.3328, 0.1665, 0.6249], ["Ga", 0.5023, 0.4981, 0.6256], ["Ga", 0.6645, 0.8282, 0.6235], ["Ga", 0.5033, 0.0062, 0.6215], ["Ga", 0.6644, 0.3316, 0.6258], ["Ga", 0.8303, 0.6645, 0.6265], ["Ga", 0.8315, 0.1667, 0.6241], ["N", 0.1688, 0.6681, 0.6098], ["N", 0.335, 0.005, 0.6088], ["N", 0.1646, 0.1648, 0.6106], ["N", 0.3324, 0.4998, 0.6126], ["N", 0.5021, 0.8354, 0.6095], ["N", 0.4982, 0.3324, 0.6104], ["N", 0.6661, 0.6632, 0.6101], ["N", 0.8313, 0.9981, 0.6103], ["N", 0.6704, 0.1717, 0.6091], ["N", 0.8317, 0.4993, 0.6112], ["N", 0.0013, 0.8309, 0.6116], ["N", 0.9996, 0.3338, 0.6105], ["Ga", 0.1669, 0.6668, 0.5667], ["Ga", 0.333, 0.0009, 0.5661], ["Ga", 0.1666, 0.1664, 0.5671], ["Ga", 0.3333, 0.4998, 0.5678], ["Ga", 0.5004, 0.8335, 0.5664], ["Ga", 0.4999, 0.3331, 0.5671], ["Ga", 0.6669, 0.6658, 0.5668], ["Ga", 0.8332, 1.0, 0.5669], ["Ga", 0.6678, 0.1683, 0.5664], ["Ga", 0.8327, 0.4999, 0.5676], ["Ga", 0.9999, 0.8325, 0.5676], ["Ga", 0.0001, 0.3336, 0.567], ["N", 0.0, 0.5, 0.5525], ["N", 0.1667, 0.8333, 0.5525], ["N", 0.0, 0.0, 0.5525], ["N", 0.1667, 0.3333, 0.5525], ["N", 0.3333, 0.6667, 0.5525], ["N", 0.3333, 0.1667, 0.5525], ["N", 0.5, 0.5, 0.5525], ["N", 0.6667, 0.8333, 0.5525], ["N", 0.5, 0.0, 0.5525], ["N", 0.6667, 0.3333, 0.5525], ["N", 0.8333, 0.6667, 0.5525], ["N", 0.8333, 0.1667, 0.5525], ["Ga", 0.0, 0.5, 0.5089], ["Ga", 0.1667, 0.8333, 0.5089], ["Ga", 0.0, 0.0, 0.5089], ["Ga", 0.1667, 0.3333, 0.5089], ["Ga", 0.3333, 0.6667, 0.5089], ["Ga", 0.3333, 0.1667, 0.5089], ["Ga", 0.5, 0.5, 0.5089], ["Ga", 0.6667, 0.8333, 0.5089], ["Ga", 0.5, 0.0, 0.5089], ["Ga", 0.6667, 0.3333, 0.5089], ["Ga", 0.8333, 0.6667, 0.5089], ["Ga", 0.8333, 0.1667, 0.5089], ["N", 0.1667, 0.6667, 0.4947], ["N", 0.3333, 1.0, 0.4947], ["N", 0.1667, 0.1667, 0.4947], ["N", 0.3333, 0.5, 0.4947], ["N", 0.5, 0.8333, 0.4947], ["N", 0.5, 0.3333, 0.4947], ["N", 0.6667, 0.6667, 0.4947], ["N", 0.8333, 1.0, 0.4947], ["N", 0.6667, 0.1667, 0.4947], ["N", 0.8333, 0.5, 0.4947], ["N", 0.0, 0.8333, 0.4947], ["N", 1.0, 0.3333, 0.4947], ["Ga", 0.1667, 0.6667, 0.4511], ["Ga", 0.3333, 1.0, 0.4511], ["Ga", 0.1667, 0.1667, 0.4511], ["Ga", 0.3333, 0.5, 0.4511], ["Ga", 0.5, 0.8333, 0.4511], ["Ga", 0.5, 0.3333, 0.4511], ["Ga", 0.6667, 0.6667, 0.4511], ["Ga", 0.8333, 1.0, 0.4511], ["Ga", 0.6667, 0.1667, 0.4511], ["Ga", 0.8333, 0.5, 0.4511], ["Ga", 0.0, 0.8333, 0.4511], ["Ga", 1.0, 0.3333, 0.4511], ["N", 0.0, 0.5, 0.4368], ["N", 0.1667, 0.8333, 0.4368], ["N", 0.0, 0.0, 0.4368], ["N", 0.1667, 0.3333, 0.4368], ["N", 0.3333, 0.6667, 0.4368], ["N", 0.3333, 0.1667, 0.4368], ["N", 0.5, 0.5, 0.4368], ["N", 0.6667, 0.8333, 0.4368], ["N", 0.5, 0.0, 0.4368], ["N", 0.6667, 0.3333, 0.4368], ["N", 0.8333, 0.6667, 0.4368], ["N", 0.8333, 0.1667, 0.4368], ["Ga", 0.0, 0.5, 0.3933], ["Ga", 0.1667, 0.8333, 0.3933], ["Ga", 0.0, 0.0, 0.3933], ["Ga", 0.1667, 0.3333, 0.3933], ["Ga", 0.3333, 0.6667, 0.3933], ["Ga", 0.3333, 0.1667, 0.3933], ["Ga", 0.5, 0.5, 0.3933], ["Ga", 0.6667, 0.8333, 0.3933], ["Ga", 0.5, 0.0, 0.3933], ["Ga", 0.6667, 0.3333, 0.3933], ["Ga", 0.8333, 0.6667, 0.3933], ["Ga", 0.8333, 0.1667, 0.3933], ["N", 0.1667, 0.6667, 0.379], ["N", 0.3333, 1.0, 0.379], ["N", 0.1667, 0.1667, 0.379], ["N", 0.3333, 0.5, 0.379], ["N", 0.5, 0.8333, 0.379], ["N", 0.5, 0.3333, 0.379], ["N", 0.6667, 0.6667, 0.379], ["N", 0.8333, 1.0, 0.379], ["N", 0.6667, 0.1667, 0.379], ["N", 0.8333, 0.5, 0.379], ["N", 0.0, 0.8333, 0.379], ["N", 1.0, 0.3333, 0.379], ["H", 0.3333, 1.0, 0.3563], ["H", 0.1667, 0.1667, 0.3563], ["H", 0.3333, 0.5, 0.3563], ["H", 0.5, 0.8333, 0.3563], ["H", 0.6667, 0.6667, 0.3563], ["H", 0.6667, 0.1667, 0.3563], ["H", 0.8333, 0.5, 0.3563], ["H", 0.0, 0.8333, 0.3563], ["H", 1.0, 0.3333, 0.3563], ["Ga", 0.0004, 0.5008, 0.9993], ["Ga", 0.1679, 0.8349, 0.9985], ["Ga", 0.9997, 0.9997, 0.0007], ["Ga", 0.1613, 0.3304, 0.9988], ["Ga", 0.3342, 0.6692, 0.9989], ["Ga", 0.3304, 0.1669, 0.0007], ["Ga", 0.5006, 0.4967, 0.9995], ["Ga", 0.6651, 0.8293, 0.0003], ["Ga", 0.5017, 0.0053, 0.0002], ["Ga", 0.6735, 0.3353, 0.0011], ["Ga", 0.8344, 0.6672, 0.0003], ["Ga", 0.831, 0.1634, 0.0024], ["N", 0.1682, 0.6689, 0.0133], ["N", 0.332, 0.0002, 0.0141], ["N", 0.1645, 0.1663, 0.0145], ["N", 0.3335, 0.5008, 0.0129], ["N", 0.5009, 0.8358, 0.0133], ["N", 0.5012, 0.3311, 0.0139], ["N", 0.6655, 0.6641, 0.0144], ["N", 0.8326, 0.9958, 0.0148], ["N", 0.6665, 0.166, 0.0156], ["N", 0.8362, 0.503, 0.015], ["N", 0.0026, 0.8347, 0.0138], ["N", 0.9975, 0.3331, 0.0145], ["Ga", 0.1669, 0.6671, 0.0571], ["Ga", 0.3328, 0.9997, 0.0576], ["Ga", 0.1663, 0.167, 0.0578], ["Ga", 0.3333, 0.5002, 0.0569], ["Ga", 0.5, 0.8337, 0.0573], ["Ga", 0.5003, 0.3332, 0.0576], ["Ga", 0.6665, 0.6661, 0.0577], ["Ga", 0.8333, 0.9992, 0.0581], ["Ga", 0.6663, 0.1665, 0.0584], ["Ga", 0.8341, 0.5006, 0.0579], ["Ga", 0.0008, 0.8335, 0.0575], ["Ga", 0.0002, 0.334, 0.0577], ["N", 0.0, 0.5, 0.0721], ["N", 0.1667, 0.8333, 0.0721], ["N", 0.0, 0.0, 0.0721], ["N", 0.1667, 0.3333, 0.0721], ["N", 0.3333, 0.6667, 0.0721], ["N", 0.3333, 0.1667, 0.0721], ["N", 0.5, 0.5, 0.0721], ["N", 0.6667, 0.8333, 0.0721], ["N", 0.5, 0.0, 0.0721], ["N", 0.6667, 0.3333, 0.0721], ["N", 0.8333, 0.6667, 0.0721], ["N", 0.8333, 0.1667, 0.0721], ["Ga", 0.0, 0.5, 0.1156], ["Ga", 0.1667, 0.8333, 0.1156], ["Ga", 0.0, 0.0, 0.1156], ["Ga", 0.1667, 0.3333, 0.1156], ["Ga", 0.3333, 0.6667, 0.1156], ["Ga", 0.3333, 0.1667, 0.1156], ["Ga", 0.5, 0.5, 0.1156], ["Ga", 0.6667, 0.8333, 0.1156], ["Ga", 0.5, 0.0, 0.1156], ["Ga", 0.6667, 0.3333, 0.1156], ["Ga", 0.8333, 0.6667, 0.1156], ["Ga", 0.8333, 0.1667, 0.1156], ["N", 0.1667, 0.6667, 0.1299], ["N", 0.3333, 1.0, 0.1299], ["N", 0.1667, 0.1667, 0.1299], ["N", 0.3333, 0.5, 0.1299], ["N", 0.5, 0.8333, 0.1299], ["N", 0.5, 0.3333, 0.1299], ["N", 0.6667, 0.6667, 0.1299], ["N", 0.8333, 1.0, 0.1299], ["N", 0.6667, 0.1667, 0.1299], ["N", 0.8333, 0.5, 0.1299], ["N", 0.0, 0.8333, 0.1299], ["N", 1.0, 0.3333, 0.1299], ["Ga", 0.1667, 0.6667, 0.1734], ["Ga", 0.3333, 1.0, 0.1734], ["Ga", 0.1667, 0.1667, 0.1734], ["Ga", 0.3333, 0.5, 0.1734], ["Ga", 0.5, 0.8333, 0.1734], ["Ga", 0.5, 0.3333, 0.1734], ["Ga", 0.6667, 0.6667, 0.1734], ["Ga", 0.8333, 1.0, 0.1734], ["Ga", 0.6667, 0.1667, 0.1734], ["Ga", 0.8333, 0.5, 0.1734], ["Ga", 0.0, 0.8333, 0.1734], ["Ga", 1.0, 0.3333, 0.1734], ["N", 0.0, 0.5, 0.1877], ["N", 0.1667, 0.8333, 0.1877], ["N", 0.0, 0.0, 0.1877], ["N", 0.1667, 0.3333, 0.1877], ["N", 0.3333, 0.6667, 0.1877], ["N", 0.3333, 0.1667, 0.1877], ["N", 0.5, 0.5, 0.1877], ["N", 0.6667, 0.8333, 0.1877], ["N", 0.5, 0.0, 0.1877], ["N", 0.6667, 0.3333, 0.1877], ["N", 0.8333, 0.6667, 0.1877], ["N", 0.8333, 0.1667, 0.1877], ["Ga", 0.0, 0.5, 0.2312], ["Ga", 0.1667, 0.8333, 0.2312], ["Ga", 0.0, 0.0, 0.2312], ["Ga", 0.1667, 0.3333, 0.2312], ["Ga", 0.3333, 0.6667, 0.2312], ["Ga", 0.3333, 0.1667, 0.2312], ["Ga", 0.5, 0.5, 0.2312], ["Ga", 0.6667, 0.8333, 0.2312], ["Ga", 0.5, 0.0, 0.2312], ["Ga", 0.6667, 0.3333, 0.2312], ["Ga", 0.8333, 0.6667, 0.2312], ["Ga", 0.8333, 0.1667, 0.2312], ["N", 0.1667, 0.6667, 0.2455], ["N", 0.3333, 1.0, 0.2455], ["N", 0.1667, 0.1667, 0.2455], ["N", 0.3333, 0.5, 0.2455], ["N", 0.5, 0.8333, 0.2455], ["N", 0.5, 0.3333, 0.2455], ["N", 0.6667, 0.6667, 0.2455], ["N", 0.8333, 1.0, 0.2455], ["N", 0.6667, 0.1667, 0.2455], ["N", 0.8333, 0.5, 0.2455], ["N", 0.0, 0.8333, 0.2455], ["N", 1.0, 0.3333, 0.2455], ["H", 0.3333, 1.0, 0.2682], ["H", 0.1667, 0.1667, 0.2682], ["H", 0.3333, 0.5, 0.2682], ["H", 0.5, 0.8333, 0.2682], ["H", 0.6667, 0.6667, 0.2682], ["H", 0.6667, 0.1667, 0.2682], ["H", 0.8333, 0.5, 0.2682], ["H", 0.0, 0.8333, 0.2682], ["H", 1.0, 0.3333, 0.2682], ["O", 0.993, 0.9969, 0.9575], ["O", 0.0463, 0.8537, 0.9018], ["Y", 0.3986, 0.7667, 0.8073], ["O", 0.0847, 0.2727, 0.8366], ["O", 0.788, 0.2728, 0.7302], ["O", 0.161, 0.4136, 0.8936], ["Zr", 0.0378, 0.2131, 0.8787], ["O", 0.8147, 0.1351, 0.9617], ["Zr", 0.8245, 0.9891, 0.9368], ["O", 0.4884, 0.6097, 0.7208], ["O", 0.595, 0.7374, 0.7957], ["O", 0.4448, 0.0982, 0.8453], ["O", 0.9796, 0.492, 0.7797], ["Zr", 0.148, 0.1441, 0.6921], ["O", 0.6223, 0.4117, 0.8382], ["O", 0.6415, 0.4672, 0.7187], ["O", 0.3592, 0.698, 0.666], ["Zr", 0.4961, 0.2843, 0.696], ["O", 0.6769, 0.8214, 0.9588], ["O", 0.1408, 0.133, 0.8986], ["O", 0.6343, 0.2587, 0.7817], ["O", 0.9575, 0.4841, 0.8965], ["O", 0.6932, 0.3255, 0.9608], ["Zr", 0.6344, 0.5767, 0.8114], ["Y", 0.1101, 0.1008, 0.8142], ["O", 0.2979, 0.1083, 0.7899], ["O", 0.9659, 0.14, 0.7127], ["O", 0.3576, 0.6273, 0.8507], ["O", 0.49, 0.0213, 0.9591], ["O", 0.2112, 0.8457, 0.6646], ["Zr", 0.9029, 0.8272, 0.8679], ["O", 0.5217, 0.9067, 0.9018], ["O", 0.7652, 0.5675, 0.9046], ["Y", 0.3069, 0.4873, 0.9339], ["O", 0.8864, 0.6473, 0.8516], ["O", 0.3161, 0.1626, 0.959], ["O", 0.3416, 0.6868, 0.9567], ["Zr", 0.4041, 0.8752, 0.6886], ["O", 0.2503, 0.7986, 0.7224], ["Y", 0.2508, 0.9212, 0.8659], ["Zr", 0.6589, 0.6477, 0.6986], ["O", 0.8278, 0.1603, 0.6651], ["O", 0.6696, 0.8105, 0.6647], ["O", 0.5053, 0.491, 0.9582], ["Zr", 0.1446, 0.6154, 0.7497], ["O", 0.2762, 0.588, 0.7781], ["Zr", 0.7513, 0.9168, 0.8138], ["Zr", 0.4938, 0.2394, 0.8101], ["Zr", 0.3686, 0.8571, 0.9318], ["O", 0.5915, 0.9175, 0.8385], ["O", 0.4468, 0.1071, 0.7238], ["Zr", 0.6716, 0.6378, 0.9314], ["O", 0.6317, 0.3155, 0.6659], ["O", 0.1661, 0.4679, 0.7244], ["O", 0.1514, 0.3268, 0.959], ["Y", 0.7816, 0.4462, 0.7519], ["O", 0.2183, 0.7298, 0.8992], ["O", 0.9036, 0.0092, 0.8511], ["O", 0.0011, 0.4944, 0.8388], ["O", 0.6034, 0.9514, 0.7113], ["Y", 0.6218, 0.0932, 0.8679], ["O", 0.4315, 0.9423, 0.7756], ["O", 0.0105, 0.5158, 0.6653], ["O", 0.9254, 0.9232, 0.7948], ["O", 0.9899, 0.0016, 0.6658], ["O", 0.2199, 0.7534, 0.8363], ["Y", 0.0103, 0.6761, 0.811], ["O", 0.1486, 0.3145, 0.6672], ["Y", 0.5516, 0.7516, 0.8748], ["O", 0.0844, 0.9171, 0.8418], ["O", 0.1728, 0.8457, 0.9559], ["Y", 0.9551, 0.342, 0.6978], ["Y", 0.9511, 0.0099, 0.7505], ["O", 0.7725, 0.8334, 0.9043], ["Zr", 0.1635, 0.0191, 0.9317], ["O", 0.3196, 0.173, 0.6666], ["Y", 0.942, 0.3068, 0.8062], ["Y", 0.8581, 0.3173, 0.9327], ["Zr", 0.8024, 0.4415, 0.8659], ["Y", 0.513, 0.2174, 0.9346], ["O", 0.4605, 0.4077, 0.7936], ["O", 0.7986, 0.8424, 0.7185], ["O", 0.1008, 0.2252, 0.7761], ["Zr", 0.2818, 0.9723, 0.7543], ["O", 0.8592, 0.1404, 0.9034], ["O", 0.5031, 0.0217, 0.6613], ["O", 0.7074, 0.7356, 0.8453], ["O", 0.9967, 0.5045, 0.9587], ["O", 0.8267, 0.6654, 0.668], ["Y", 0.0229, 0.7012, 0.6871], ["Zr", 0.7811, 0.9842, 0.6889], ["O", 0.4984, 0.5897, 0.9064], ["O", 0.7904, 0.5987, 0.7881], ["Y", 0.325, 0.5043, 0.6886], ["O", 0.3182, 0.3109, 0.7156], ["O", 0.7872, 0.0745, 0.7848], ["Zr", 0.167, 0.5764, 0.8667], ["O", 0.9699, 0.5604, 0.7237], ["O", 0.1402, 0.7855, 0.7731], ["O", 0.507, 0.4974, 0.6673], ["O", 0.3403, 0.0242, 0.9108], ["Y", 0.2996, 0.4097, 0.7592], ["O", 0.8372, 0.6731, 0.9596], ["Y", 0.6286, 0.0849, 0.7511], ["O", 0.6746, 0.2715, 0.899], ["O", 0.1336, 0.0127, 0.7287], ["O", 0.7808, 0.2618, 0.8429], ["Y", 0.9884, 0.6564, 0.9279]]}, "definitions": "The barrier for holes is the channel's valence edge less the insulator's, and that for electrons is the insulator's conduction edge less the channel's. By our own rule, the glass's valence edge passes over one filled level for every 20 anions, which in oxides usually puts it 0.2 to 0.7 eV under the highest, and with nitrogen can put it further. Its conduction edge passes over up to as many empty levels that are spread over fewer than ten atoms.", "run_times": ["r²SCAN and HSE06 on the channel's crystal (4 atoms): 11 s on 16 vCPUs (Intel Xeon).", "melt, quench and vibrations of the glass with PET-MAD, 6 runs (99 atoms): 1,968 to 2,516 s each on 4 vCPUs (AMD EPYC).", "r²SCAN relaxation of the glass in the DFT code, 6 runs (99 atoms): 97 to 996 s each on 16 vCPUs (AMD EPYC, Intel Xeon).", "levels of the glass in the DFT code, once with HSE06 and twice with dielectric-dependent PBE0, 6 runs (99 atoms): 216 to 471 s each on 16 vCPUs (AMD EPYC, Intel Xeon).", "melt and quench of the insulator on the channel with PET-MAD, 10 runs (276 atoms): 703 to 1,451 s each on 16 vCPUs (AMD EPYC, Intel Xeon).", "r²SCAN relaxation of the stack in the DFT code, 10 runs (366 atoms): 342 to 934 s each on 16 vCPUs (AMD EPYC, Intel Xeon)."]}